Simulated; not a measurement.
{"formula": "CrTi5N6", "space_group": "C2/m", "property": "band gap", "method": {"name": "HSE06, without phonons or spin–orbit coupling", "program": "dft", "known_error": "In our tests HSE06 left no gap in two magnets that are measured to have one of about 1 eV or more."}, "notes": ["The calculation keeps the crystal's symmetry, so it could miss a gap that needs orbitals or charges to order, or atoms to pair.", "The remaining notes are on the crystal's structure and ground state.", "r²SCAN can give a metal moments that are too large, or that the real one lacks, and can choose the wrong order."], "structure": {"cell": {"a": 5.167, "b": 8.958, "c": 5.165, "beta": 109.56}, "sites": [["Cr", "2a", 0, 0, 0], ["Ti", "2d", 0, 0.5, 0.5], ["Ti", "4g", 0, 0.3336, 0], ["Ti", "4h", 0, 0.1625, 0.5], ["N", "4i", 0.2457, 0, 0.7545], ["N", "8j", 0.247, 0.1643, 0.2491]], "relaxed_in": "r²SCAN", "starting_structure": "a calculated one from the Alexandria database"}, "values": {"band_gap_eV": 0.0}, "ground_state": {"method": "r²SCAN", "program": "dft", "energy_above_hull_meV_per_atom": 26, "band_gap_eV": 0.0, "magnetic_order": "antiferromagnetic"}, "run_times": {"this_property": ["HSE06 single point with band energies (24 atoms, 75 k-points, bands at 12 k-points, spin-polarised): 19 min on 16 vCPUs (AMD EPYC).", "PBEsol+U single point, 2 runs (24 atoms, 12 k-points, spin-polarised): 12 s to 4.2 min each on 4 vCPUs (AMD EPYC).", "PBEsol+U search for the lowest filling of the orbitals (24 atoms, 12 k-points, spin-polarised, light settings): 5.9 min on 4 vCPUs (AMD EPYC).", "PBEsol+U single point, 4 runs (24 atoms, 12 k-points, spin-polarised): 14 to 22 s each on 4 vCPUs (AMD EPYC), summing to 74 s.", "HSE06 single point with band energies, with its SCF unconverged, 2 runs (24 atoms, 75 k-points, bands at 12 k-points, spin-polarised): 5.6 to 9.3 min each on 16 vCPUs (AMD EPYC).", "Together these used 9.8 vCPU-hours."]}}